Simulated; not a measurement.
{"formula": "PdAu2Al6", "space_group": "Immm", "property": "plasma frequency and Fermi velocity", "method": {"name": "r²SCAN", "program": "The DFT code and BoltzTraP2 26.3.1", "known_error": "In our tests on 28 metals, its plasma frequencies missed the measured ones by 13% in the median and were mostly too high, most of all in the magnets Fe and FeSn, at 1.7 and 2.6 times the measured."}, "notes": ["BoltzTraP2 interpolated the bands from 4232 irreducible k-points. The sums over the Fermi surface are at 300 K, without spin–orbit coupling. The plasma frequency is Drude's, unscreened. All electrons are taken to have one mean free path λ, which isn't calculated. Correlations that make electrons heavier are left out."], "structure": {"cell": {"a": 4.224, "b": 5.978, "c": 12.688}, "sites": [["Pd", "2a", 0, 0, 0], ["Au", "4i", 0, 0, 0.3334], ["Al", "4h", 0, 0.2591, 0.5], ["Al", "8l", 0, 0.2452, 0.1632]], "relaxed_in": "r²SCAN", "starting_structure": "a calculated one from the Alexandria database"}, "values": {"plasma_frequency_eV": 7.47, "rms_fermi_velocity_1e5_m_per_s": 10.9, "resistivity_times_mean_free_path_1e-16_ohm_m2": 10.0, "lowest_plasma_frequency_eV": 7.19, "highest_plasma_frequency_eV": 7.75, "resistivity_times_mean_free_path_along_best_axis_1e-16_ohm_m2": 9.32, "resistivity_times_mean_free_path_along_worst_axis_1e-16_ohm_m2": 10.7}, "ground_state": {"method": "r²SCAN", "program": "dft", "energy_above_hull_meV_per_atom": 4, "magnetic_order": "none"}, "notes_on_the_results": {"notes": ["The plasma frequency is 7.75 eV along a, 7.47 along c and 7.19 along b, with a root mean square of 7.47. On their own k-mesh, these sums have 0.32 states per eV and atom at the Fermi level.", "The resistivity times λ is 9.32 × 10⁻¹⁶ Ω m² along a, 10.2 along c and 10.7 along b, with a harmonic mean of 10.0."]}, "run_times": {"this_property": ["r²SCAN single point with band energies (9 atoms, 243 k-points, bands at 93 k-points): 18 s on 4 vCPUs (AMD EPYC).", "r²SCAN single point with band energies, 10 runs (9 atoms, 243 k-points): from 5 s (bands at 320 k-points) to 23 s (bands at 1,513 k-points) on 16 vCPUs (AMD EPYC), summing to 2.2 min.", "BoltzTraP2, band interpolation and Boltzmann transport, 4 runs (9 atoms, 7 bands): from 13 s (93 irreducible k-points) to 21 s (1,513 irreducible k-points) on 4 vCPUs (Intel Xeon), summing to 67 s.", "BoltzTraP2, band interpolation and Boltzmann transport (9 atoms, 7 bands, 4,232 irreducible k-points): 72 s on 32 vCPUs (AMD EPYC).", "Together these used 80 vCPU-minutes."]}}